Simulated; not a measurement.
{"title": "Selective deposition: binding and first reactions of SiHCl₃ [trichlorosilane] on Si(100)-(2×1), with one Cl on each dimer atom", "notation": "A star marks what is bound to the surface.", "series": [{"series": "Selective deposition: SiHCl₃ [trichlorosilane] on each surface", "what_changes": "the surface"}, {"series": "Selective deposition: each precursor on Si(100)-(2×1), with one Cl on each dimer atom", "what_changes": "the precursor"}], "method": {"slab": "The slab was cut from the bulk crystal, with 7 atomic layers and an H-capped back. The lowest 2 layers and their H are held. For this record DFT relaxed all but the 32 held atoms of the slab's 80 (Si₅₆H₁₆Cl₈), in a periodic cell of 10.87 by 10.87 Å at 90° (1.18 nm²) that is 30 Å high.", "dft": "Plane-wave PAW DFT, with a cutoff of 510 eV (around which the plane waves fade out), a 2×2 mesh of k-points shifted from Γ by 0.5 and 0.5 of a step, Gaussian smearing of 0.01 eV and a dipole correction. Each gas is one molecule in a box, at the same cutoff. Structures were converged on r²SCAN+rVV10's own forces, to 0.03 eV/Å unless a doubt says otherwise, by our optimiser, in which a learned potential only chooses the next point. Each energy is then a single point with a search for lower electronic states, magnetic ones included. The values in HSE06-D3(BJ), optB88-vdW, rev-vdW-DF2 and ωB97M-V are such single points on r²SCAN+rVV10's structures, and not those methods' own minima or saddles. ωB97M-V was run only where r²SCAN+rVV10 gives the slab a gap of over 1.2 eV in all the states concerned.", "search_for_poses": "Poses of the whole molecule were proposed by the learned potential PET-MAD-S 1.6.0 and another learned potential, from 208 starts and by brief heating. DFT relaxed 6 of the lowest. The bound state is the lowest that stayed whole, of those and of the reactions' own starts, and a lower one may exist.", "search_for_reactions": "The sorts of reaction were chosen by rule, from the molecule's groups and the face's sites. Each was searched with the potential PET-MAD (PET-MAD-S 1.6, learned from r²SCAN without spin), with D3(BJ) added, from many docked starts at a few sites of each kind and from the lowest poses, by climbing from half-made bonds and by driving them. A second search with a learned potential proposed further paths. DFT followed the likeliest paths of the likeliest sorts, going by their tops and by how firmly their products are held. A product is its own path's, where one was joined, and a lower one may lie at another site. A saddle has a negative curvature in DFT, and was followed down on both sides unless its outcome says otherwise. No barrier was searched for between the gas, the bound state and a path's own start. A lower path, or another reaction altogether, may exist.", "warnings": "The optimiser's points go through the program's interface for dynamics, which can warn of a trajectory's energy whenever the search jumps to an unrelated structure. A real change of electronic state at a given structure shows against its single point, and is then listed as a doubt.", "states": "All of these are r²SCAN+rVV10's, unless a key names another method. An atom's number is its place in the cell, and a bonded neighbour is any atom within about 1.3 times the sum of the covalent radii, which at a saddle can be a mere contact. Energies count from the surface before the step, with any arriving gas far away. An imaginary wavenumber is from DFT's curvature along a direction that the optimiser's model gave, so its size is a lower limit. Bader's charges are left out where their basins were doubtful, and on a slab with covalent bonds between like atoms, where their signs can mislead. Löwdin's are on another scale, and are too positive by the electrons that their orbitals miss, as their mean shows. A slab's gap and edges are those of the whole thin slab at its k-points, surface states and underside included, so they aren't the material's own. Those points omit Γ, so they can overstate even the slab's gap, and serve only to compare states. Where a molecule has no bound empty level, its LUMO is a state of its box. The dipole is the whole cell's, and is positive where its positive end is on top. Lists of vibrations hold the other atoms still, and so can give a smaller imaginary one. Positions are those of the molecule and the atoms that hold it, with the vacuum along +z."}, "known_errors": ["This method's transition states missed our check against measurements: r²SCAN+rVV10 put 18 of 19, mostly of small molecules on silicon and metals, lower against the gas than experiments do, and was off by 0.38 eV on average (76% of their mean size, or 3.7 decades in a rate at 250 °C), and rev-vdW-DF2 by 0.30 eV (59%). A second check judged r²SCAN+rVV10's mean errors by pass marks that we fixed beforehand. Its measurements are mostly of small molecules, and its desorptions mostly of weakly bound ones, near 200 K. The 55 free-energy barriers to desorption from metals were 22% off, mostly too high, which passes, but is no better than guessing one value for all (rev-vdW-DF2 was 30% off, mostly too low, and misses). Without Au and Ag r²SCAN+rVV10's error is 32%, which would miss. The 31 on bare oxides and graphite were 18% off, which passes (rev-vdW-DF2 was 29% off, and misses). The 20 prefactors of desorption were 1.5 decades off, mostly too high, which only just passes, but is no better than guessing one value for all. The 16 free-energy barriers to a first reaction on metals were 26% off, mostly too low, which misses (rev-vdW-DF2 was 26% off, mostly too low, and misses). The 14 free-energy barriers to a layer's decomposition on metals were 51% off, mostly too high, which misses, and is no better than guessing one value for all (rev-vdW-DF2 was 50% off, and misses). The worst was four times too high, in a perfect layer that left its fragments no free site, and 3 more layers gave no value. The 10 chances that a precursor reacts at a collision were 4.2 decades off, too high in 8, which misses, and is no better than guessing one value for all (rev-vdW-DF2 was 4.0 decades off, too high in 8, and misses). About half of those references are our estimates from the dose that saturates a face, whereas the calculation is for its best site. The 12 chances that H₂ or CH₄ reacts at a collision with a metal were 1.6 decades off, too high in 12, which passes (rev-vdW-DF2 was 1.0 decades off, too high in 10, and passes). The 43 full layers' densities were 27% off, which misses. On metals the outcome was right for 42 of 43 molecules that react on heating, and 18 of 27 that leave whole, which misses. Another 5 of its slowest cases hadn't ended. No rate was checked for a precursor of Mo, Ru or Hf, on a native oxide, or for any precursor on a layer.", "In r²SCAN+rVV10, 39 bound states moved by 0.02 eV on average (1% of the binding), and by 0.2 eV at most. The tops of 34 fastest reactions moved by 0.11 eV (11% of the barrier): four were lower by 0.1 to 0.5 eV, and three were higher, the worst by 0.8 and 1.2 eV. Once a slower reaction's top fell by 0.5 eV, which made it the fastest. Both searches share their potentials and their rules for sites, so they can miss the same path.", "Outside the rates, energies are electronic ones, extrapolated to no smearing, with no zero-point, thermal or entropy terms and no spin–orbit coupling. They hold for this slab and coverage, and the slab's size wasn't varied for this case.", "The face is one ideal slab, without steps, defects or impurities other than any that its description names, and it carries one such molecule in each cell.", "These are calculated steps on ideal slabs, and no forecast of whether or where a film grows, even where the methods agree. A rule that we built on such steps called 22 of 50 published cases of selective deposition rightly (44%), where always saying “no selectivity” gets 25."], "binding": {"value": {"quantity": "adsorption energy, which is negative where it binds. With its sign turned it's the barrier to desorption, if none lies in the way of adsorption", "eV": {"r²SCAN+rVV10": -0.27, "HSE06-D3(BJ)": -0.33, "optB88-vdW": -0.38, "rev-vdW-DF2": -0.25, "ωB97M-V": -0.3}, "agreement": "The slab's 5 methods with dispersion agree on the sign, and span 0.13 eV, or 48% of r²SCAN+rVV10's value."}, "relaxed_poses_above_the_lowest_in_r²SCAN+rVV10_eV": "0.00, 0.01, 0.01, 0.01, 0.01, 0.02. These are the relaxations' own energies, before any search for a lower magnetic state.", "held_by": "no bond or hydrogen bond, going by distances", "shortest_distances_Å": {"its Cl to the face's Cl": 3.56}, "states": {"the surface alone": {"bonded_neighbours_Å": {"Cl73": "Si49 2.06"}, "loewdin_charges_e": {"Cl73": -0.2, "mean of all atoms": 0.04}, "gap_eV": {"r²SCAN+rVV10": 1.5, "HSE06-D3(BJ)": 1.95}, "band_edges_from_the_vacuum_eV": {"r²SCAN+rVV10": {"highest_filled": -6.22, "lowest_empty": -4.71}, "HSE06-D3(BJ)": {"highest_filled": -6.55, "lowest_empty": -4.6}}, "dipole_e_Å": -0.66}, "the free molecule": {"bonded_neighbours_Å": {"Si81": "H82 1.47, Cl83 2.03, Cl84 2.03, Cl85 2.03", "Cl83": "Si81 2.03", "Cl84": "Si81 2.03"}, "loewdin_charges_e": {"Si81": 1.09, "Cl83": -0.22, "Cl84": -0.22, "mean of all atoms": 0.07}, "homo_lumo_gap_eV": {"r²SCAN+rVV10": 7.45, "HSE06-D3(BJ)": 8.21}}, "the bound molecule": {"bonded_neighbours_Å": {"Cl73": "Si49 2.06", "Si81": "H82 1.46, Cl83 2.03, Cl85 2.03, Cl84 2.03", "Cl83": "Si81 2.03", "Cl84": "Si81 2.03"}, "loewdin_charges_e": {"Cl73": -0.19, "Si81": 1.08, "Cl83": -0.21, "Cl84": -0.22, "mean of all atoms": 0.04}, "gap_eV": {"r²SCAN+rVV10": 1.51, "HSE06-D3(BJ)": 1.95}, "dipole_e_Å": -0.54}}, "vibrations": {"method": "r²SCAN+rVV10, harmonic, with imaginary wavenumbers written as negative", "moving_atoms": "HCl3Si", "zero_point_energy_less_the_reactants_eV": 0.01, "wavenumbers_per_cm": [2306, 801, 799, 592, 588, 487, 249, 173, 173, 46, 40, 37, 23, 17, 10]}, "positions_Å": "Si49 3.22 4.94 14.93; Cl73 2.68 5.47 16.84; Si81 3.58 4.67 20.49; H82 3.85 4.45 21.91; Cl83 5.29 5.29 19.58; Cl84 2.15 6.11 20.30; Cl85 2.92 2.95 19.65"}, "reactions": [{"sort": "a swap of its H for the face's Cl", "equation": "Cl* + SiHCl₃ → H* + SiCl₄", "reacting_bonds": {"where_the_path's_search_began": "in place of a Cl atom bonded to one Si", "bonds_to_form": ["Si81–Cl76", "H82–Si52"], "bonds_to_break": ["Cl76–Si52", "Si81–H82"]}, "outcome": "One saddle was found on the path.", "clusters": "A value “on a cluster” is the slab's in ωB97M-V, plus the named method's less ωB97M-V's on H10Cl4Si5, which is cut from each structure around the reacting atoms, with H on its 9 cut bonds. A gas is its own cluster. Those runs are the DFT code's, all-electron and scalar-relativistic, with the functionals in x2c-TZVPPall with added diffuse functions, and with no counterpoise correction. CCSD(T) is on restricted Hartree–Fock orbitals, with a frozen core and frozen natural orbitals, in x2c-TZVPPall, and MP2 adds the step to x2c-QZVPPall with diffuse functions, without extrapolating. Whatever the cluster leaves out, such as most of a molecule's binding by dispersion, stays the hybrid's. As a test of the cut, the change from r²SCAN+rVV10 to ωB97M-V in the barrier differs by 0.07 eV between cluster and slab, or 4% of that value.", "values": [{"quantity": "barrier, from the bound molecule to the highest saddle", "eV": {"r²SCAN+rVV10": 1.94, "HSE06-D3(BJ)": 1.9, "optB88-vdW": 1.9, "rev-vdW-DF2": 1.86, "ωB97M-V": 2.07}, "agreement": "The slab's 5 methods with dispersion span 0.21 eV, or 11% of r²SCAN+rVV10's value."}, {"quantity": "energy of the highest saddle, from the reactants apart", "eV": {"r²SCAN+rVV10": 1.68, "CCSD(T) on a cluster": 1.83, "HSE06-D3(BJ)": 1.57, "optB88-vdW": 1.53, "rev-vdW-DF2": 1.61, "ωB97M-V": 1.77}, "agreement": "The slab's 5 methods with dispersion agree on the sign, and span 0.24 eV, or 14% of r²SCAN+rVV10's value."}, {"quantity": "reaction energy with all the products on the surface, from the reactants apart", "eV": {"r²SCAN+rVV10": -0.32, "CCSD(T) on a cluster": -0.36, "HSE06-D3(BJ)": -0.36, "optB88-vdW": -0.37, "rev-vdW-DF2": -0.27, "ωB97M-V": -0.36}, "agreement": "The slab's 5 methods with dispersion agree on the sign, and span 0.10 eV, or 31% of r²SCAN+rVV10's value."}, {"quantity": "reaction energy with the by-product in the gas, from the reactants apart", "eV": {"r²SCAN+rVV10": -0.01, "CCSD(T) on a cluster": 0.0, "HSE06-D3(BJ)": 0.06, "optB88-vdW": 0.07, "rev-vdW-DF2": 0.03, "ωB97M-V": 0.01}, "agreement": "The slab's 5 methods with dispersion lie on both sides of zero, and span 0.08 eV."}, {"quantity": "desorption energy of the by-product, which includes the surface's relaxation afterwards, with no barrier searched for", "eV": {"r²SCAN+rVV10": 0.31, "CCSD(T) on a cluster": 0.36, "HSE06-D3(BJ)": 0.42, "optB88-vdW": 0.44, "rev-vdW-DF2": 0.3, "ωB97M-V": 0.37}, "agreement": "The slab's 5 methods with dispersion agree on the sign, and span 0.14 eV, or 45% of r²SCAN+rVV10's value."}], "states": [{"state": "the path's start", "is": "a minimum", "energy_eV": -0.26, "lengths_Å": {"Si81–Cl76": 3.78, "H82–Si52": 4.02, "Cl76–Si52": 2.06, "Si81–H82": 1.46}, "bonded_neighbours_Å": {"Si52": "Cl76 2.06, Si43 2.36, Si44 2.36, Si49 2.42", "Cl76": "Si52 2.06", "Si81": "H82 1.46, Cl83 2.03, Cl85 2.03, Cl84 2.03", "H82": "Si81 1.46"}, "loewdin_charges_e": {"Si52": 0.37, "Cl76": -0.19, "Si81": 1.07, "H82": -0.1, "mean of all atoms": 0.04}, "gap_eV": {"r²SCAN+rVV10": 1.5, "HSE06-D3(BJ)": 1.95}, "dipole_e_Å": -0.82}, {"state": "the saddle", "is": "a saddle", "energy_eV": 1.68, "lengths_Å": {"Si81–Cl76": 2.3, "H82–Si52": 1.66, "Cl76–Si52": 2.44, "Si81–H82": 1.71}, "angles_deg": {"Si52–Cl76–Si81": 81, "H82–Si81–Cl76": 74, "Cl76–Si52–H82": 71, "Si81–H82–Si52": 133}, "imaginary_wavenumber_per_cm": 169, "bonded_neighbours_Å": {"Si52": "H82 1.66, Si44 2.36, Si43 2.39, Si49 2.45, Cl76 2.44", "Cl76": "Si81 2.30, Si52 2.44", "Si81": "H82 1.71, Cl85 2.03, Cl84 2.06, Cl83 2.06, Cl76 2.30", "H82": "Si52 1.66, Si81 1.71"}, "loewdin_charges_e": {"Si52": 0.32, "Cl76": -0.21, "Si81": 1.1, "H82": -0.14, "mean of all atoms": 0.04}, "gap_eV": {"r²SCAN+rVV10": 1.47, "HSE06-D3(BJ)": 1.93}, "dipole_e_Å": -0.7}, {"state": "the path's end", "is": "a minimum", "energy_eV": -0.32, "lengths_Å": {"Si81–Cl76": 2.03, "H82–Si52": 1.49, "Cl76–Si52": 4.74, "Si81–H82": 3.61}, "bonded_neighbours_Å": {"Si52": "H82 1.49, Si44 2.36, Si43 2.36, Si49 2.42", "Cl76": "Si81 2.03", "Si81": "Cl83 2.02, Cl84 2.02, Cl85 2.02, Cl76 2.03", "H82": "Si52 1.49"}, "loewdin_charges_e": {"Si52": 0.15, "Cl76": -0.2, "Si81": 1.17, "H82": -0.03, "mean of all atoms": 0.04}, "gap_eV": {"r²SCAN+rVV10": 1.53, "HSE06-D3(BJ)": 1.97}, "dipole_e_Å": -0.6}, {"state": "the surface after the step", "is": "a minimum", "lengths_Å": {"H82–Si52": 1.49}, "bonded_neighbours_Å": {"Si52": "H82 1.49, Si43 2.36, Si44 2.36, Si49 2.41", "H82": "Si52 1.49"}, "loewdin_charges_e": {"Si52": 0.16, "H82": -0.02, "mean of all atoms": 0.04}, "gap_eV": {"r²SCAN+rVV10": 1.53, "HSE06-D3(BJ)": 1.97}, "band_edges_from_the_vacuum_eV": {"r²SCAN+rVV10": {"highest_filled": -6.16, "lowest_empty": -4.63}, "HSE06-D3(BJ)": {"highest_filled": -6.49, "lowest_empty": -4.51}}, "dipole_e_Å": -0.61}, {"state": "the leaving gas", "is": "a molecule of SiCl₄", "lengths_Å": {"Si81–Cl76": 2.02}, "bonded_neighbours_Å": {"Cl76": "Si81 2.02", "Si81": "Cl84 2.02, Cl76 2.02, Cl85 2.02, Cl83 2.02"}, "loewdin_charges_e": {"Cl76": -0.2, "Si81": 1.19, "mean of all atoms": 0.08}, "homo_lumo_gap_eV": {"r²SCAN+rVV10": 7.08, "HSE06-D3(BJ)": 7.89}}], "vibrations_at_its_top": {"method": "r²SCAN+rVV10, harmonic, with imaginary wavenumbers written as negative", "moving_atoms": "HCl4Si2", "zero_point_energy_less_the_reactants_eV": -0.02, "wavenumbers_per_cm": [1467, 1256, 691, 592, 538, 472, 357, 346, 311, 253, 234, 212, 192, 154, 104, 78, 75, 54, 47, 19, -154]}, "positions_Å": {"the saddle": "Si43 4.02 1.46 13.76; Si44 6.72 4.16 13.73; Si49 3.17 4.97 14.90; Si52 4.94 3.28 15.01; Cl76 6.21 1.69 16.34; Si81 5.54 3.10 18.03; H82 5.06 3.85 16.56; Cl83 5.67 5.05 18.69; Cl84 6.90 2.23 19.29; Cl85 3.69 2.40 18.47", "the surface after the step": "Si43 4.02 1.44 13.72; Si44 6.72 4.14 13.72; Si49 3.23 4.92 14.94; Si52 4.94 3.21 14.96; H82 5.30 2.85 16.36"}}, {"sort": "scission of its Si–Cl bond", "equation": "SiHCl₃ → SiHCl₂* + Cl*, opening one of the face's Si–Si bonds", "outcome": "DFT joined no sound path from the reactants to the product. A proposed top converged to a saddle, which wasn't followed down.", "doubts": ["Some of these results are doubtful; see the notes after them."], "values": [{"quantity": "barrier, from the bound molecule to the highest saddle", "eV": {"r²SCAN+rVV10": 3.31, "HSE06-D3(BJ)": 3.27, "optB88-vdW": 3.12, "rev-vdW-DF2": 3.06}, "agreement": "The slab's 4 methods with dispersion span 0.25 eV, or 8% of r²SCAN+rVV10's value."}, {"quantity": "energy of the highest saddle, from the reactants apart", "eV": {"r²SCAN+rVV10": 3.04, "HSE06-D3(BJ)": 2.94, "optB88-vdW": 2.74, "rev-vdW-DF2": 2.81}, "agreement": "The slab's 4 methods with dispersion agree on the sign, and span 0.30 eV, or 10% of r²SCAN+rVV10's value."}, {"quantity": "reaction energy with all the products on the surface, from the reactants apart", "eV": {"r²SCAN+rVV10": 1.79, "HSE06-D3(BJ)": 1.62, "optB88-vdW": 1.56, "rev-vdW-DF2": 1.68, "ωB97M-V": 1.58}, "agreement": "The slab's 5 methods with dispersion agree on the sign, and span 0.23 eV, or 13% of r²SCAN+rVV10's value."}], "states": [{"state": "the saddle", "lengths_Å": {"Si81–Si49": 2.71, "Cl83–Si52": 2.35, "Si81–Cl83": 2.33, "Si49–Si52": 3.0}, "imaginary_wavenumber_per_cm": 235, "bonded_neighbours_Å": {"Si49": "Cl73 2.12, Si41 2.34, Si48 2.37, Si81 2.71", "Si52": "Cl76 2.07, Cl83 2.35, Si43 2.36, Si44 2.42", "Si81": "H82 1.48, Cl85 2.04, Cl84 2.04, Cl83 2.33, Si49 2.71", "Cl83": "Si81 2.33, Si52 2.35"}, "loewdin_charges_e": {"Si49": 0.17, "Si52": 0.52, "Si81": 0.89, "Cl83": -0.11, "mean of all atoms": 0.04}, "gap_eV": {"r²SCAN+rVV10": 1.09, "HSE06-D3(BJ)": 1.56}, "dipole_e_Å": -0.63}, {"state": "the surface after the step", "is": "a minimum", "energy_eV": 1.79, "lengths_Å": {"Si81–Si49": 2.41, "Cl83–Si52": 2.07, "Si81–Cl83": 2.92, "Si49–Si52": 4.06}, "bonded_neighbours_Å": {"Si49": "Cl73 2.12, Si41 2.39, Si81 2.41, Si48 2.46", "Si52": "Cl76 2.04, Cl83 2.07, Si43 2.33, Si44 2.33", "Si81": "H82 1.47, Cl85 2.04, Cl84 2.05, Si49 2.41", "Cl83": "Si52 2.07"}, "loewdin_charges_e": {"Si49": 0.32, "Si52": 0.63, "Si81": 0.79, "Cl83": -0.15, "mean of all atoms": 0.04}, "gap_eV": {"r²SCAN+rVV10": 1.54, "HSE06-D3(BJ)": 1.98}, "band_edges_from_the_vacuum_eV": {"r²SCAN+rVV10": {"highest_filled": -6.24, "lowest_empty": -4.7}, "HSE06-D3(BJ)": {"highest_filled": -6.57, "lowest_empty": -4.58}}, "dipole_e_Å": -0.67}], "notes_on_the_results": {"doubts": ["Its saddle is DFT's version of a proposed path's top, and wasn't joined to the reactants and the product, so a higher one may lie on the way."]}}], "rates": {"about": "Rates are by transition-state theory, from each named method's energies on r²SCAN+rVV10's structures, with a value for each temperature. The spread is the range of the methods' logarithms. rev-vdW-DF2 and optB88-vdW are close kin, so their agreement shows little. Gases are ideal, with their translation, rigid rotation, symmetry number and spin. Calculated vibrations are r²SCAN+rVV10's harmonic ones, of the whole molecule and of the surface's light atoms that it engages. A small imaginary one counts as real, and any under 50 cm⁻¹ is raised to that. Estimated vibrations come from a rule of ours, which turns a gas's rigid motions into soft vibrations and is fitted to calculated ones, so their prefactors are only typical ones. On 919 calculated states, most of them outside that fit, it misses the free energy's thermal part by 12% on average (about 13-fold in a rate at 280 °C), and by far more with bulky ligands, so it's shifted to match a like calculated state where there is one. Every site is taken to cover 0.2 nm², to match the calculated one, to ignore its neighbours and to trap each molecule that strikes it while it's empty. Desorption follows from that by detailed balance. “At once” marks a constant over kT/h, about 10¹³ s⁻¹, where this theory fails and no spread is given. A reaction's rate is how fast an unreacted site is converted for good, if that were its only reaction. A product can fall back until its by-product leaves, or until a further step uses it up, which is assumed to take a second. Only the time that a site spends unreacted is counted, so a rate can exceed that step's. The rate includes the wait for a molecule, so it can't exceed the collisions, and methods that all reach that limit may still differ on the barrier. Tunnelling, other conformers and a weakly bound molecule's free gliding are left out, so the spread isn't the whole error. These are single steps on an ideal face, and not rates of growth.", "celsius": [150, 250, 350, 450], "gas_pressure_Pa": 10, "log10_collisions_with_a_site_per_second": [4.3, 4.3, 4.3, 4.2], "the_whole_molecule": {"vibrations": "calculated", "entropy_of_adsorption_J_per_mol_K_at_250_C_and_1_bar": -148, "desorption": {"log10_rate_constant_per_second": {"r²SCAN+rVV10": ["at once", "at once", "at once", "at once"], "rev-vdW-DF2": ["at once", "at once", "at once", "at once"], "optB88-vdW": [12.6, "at once", "at once", "at once"], "HSE06-D3(BJ)": ["at once", "at once", "at once", "at once"], "ωB97M-V": ["at once", "at once", "at once", "at once"]}}, "log10_share_of_sites_taken_if_it_did_not_react": {"r²SCAN+rVV10": [-9.6, -10.0, -10.3, -10.5], "rev-vdW-DF2": [-9.8, -10.2, -10.4, -10.6], "optB88-vdW": [-8.3, -9.0, -9.4, -9.7], "HSE06-D3(BJ)": [-8.9, -9.4, -9.8, -10.0], "ωB97M-V": [-9.2, -9.7, -10.0, -10.2], "spread": [1.5, 1.2, 1.0, 0.9]}}, "reactions": [{"equation": "Cl* + SiHCl₃ → H* + SiCl₄", "vibrations": "calculated", "over_its_transition_state_from_the_bound_molecule": {"log10_prefactor_per_second_at_250_C": 11.4, "arrhenius_activation_energy_eV_at_250_C": {"r²SCAN+rVV10": 1.91, "rev-vdW-DF2": 1.82, "optB88-vdW": 1.87, "HSE06-D3(BJ)": 1.86, "ωB97M-V": 2.03}, "log10_rate_constant_per_second": {"r²SCAN+rVV10": [-11.3, -6.9, -4.0, -1.9], "rev-vdW-DF2": [-10.3, -6.1, -3.3, -1.3], "optB88-vdW": [-10.8, -6.6, -3.7, -1.6], "HSE06-D3(BJ)": [-10.8, -6.5, -3.6, -1.6], "ωB97M-V": [-12.7, -8.1, -5.0, -2.7], "spread": [2.4, 2.0, 1.7, 1.4]}}, "log10_reverse_rate_constant_per_second": {"r²SCAN+rVV10": [-11.6, -7.1, -4.1, -1.8], "rev-vdW-DF2": [-10.2, -6.0, -3.1, -1.0], "optB88-vdW": [-10.4, -6.1, -3.2, -1.1], "HSE06-D3(BJ)": [-10.9, -6.5, -3.5, -1.4], "ωB97M-V": [-13.2, -8.4, -5.1, -2.7], "spread": [3.0, 2.4, 2.0, 1.7]}, "desorption_of_its_by_product": {"log10_rate_constant_per_second": {"r²SCAN+rVV10": ["at once", "at once", "at once", "at once"], "rev-vdW-DF2": ["at once", "at once", "at once", "at once"], "optB88-vdW": [11.7, 12.4, 12.9, "at once"], "HSE06-D3(BJ)": [11.9, 12.6, 13.1, "at once"], "ωB97M-V": [12.5, "at once", "at once", "at once"]}}, "log10_chance_that_a_colliding_molecule_reacts_before_it_leaves": {"r²SCAN+rVV10": [-25.2, -21.3, -18.6, -16.6], "rev-vdW-DF2": [-24.4, -20.6, -18.0, -16.1], "optB88-vdW": [-23.4, -19.8, -17.3, -15.5], "HSE06-D3(BJ)": [-24.0, -20.3, -17.7, -15.8], "ωB97M-V": [-26.3, -22.1, -19.3, -17.2], "spread": [2.9, 2.3, 2.0, 1.7]}, "log10_rate_per_site_per_second_if_it_were_the_only_reaction": {"r²SCAN+rVV10": [-20.9, -17.0, -14.3, -12.3], "rev-vdW-DF2": [-20.1, -16.3, -13.7, -11.8], "optB88-vdW": [-19.1, -15.5, -13.1, -11.3], "HSE06-D3(BJ)": [-19.6, -16.0, -13.4, -11.6], "ωB97M-V": [-22.0, -17.8, -15.0, -12.9], "spread": [2.9, 2.3, 1.9, 1.6]}}, {"equation": "SiHCl₃ → SiHCl₂* + Cl*, opening one of the face's Si–Si bonds", "note": "By r²SCAN+rVV10 at 250 °C its product mostly falls back, so its rate rests on the assumed further step, and would be higher if that is quicker.", "vibrations": "calculated and estimated", "over_its_transition_state_from_the_bound_molecule": {"log10_prefactor_per_second_at_250_C": 11.4, "log10_rate_constant_per_second": {"r²SCAN+rVV10": [-28.1, -20.6, -15.4, -11.7], "rev-vdW-DF2": [-25.2, -18.2, -13.4, -10.0], "optB88-vdW": [-25.9, -18.8, -13.9, -10.4], "HSE06-D3(BJ)": [-27.7, -20.2, -15.1, -11.5], "spread": [2.9, 2.4, 2.0, 1.7]}}, "log10_rate_per_site_per_second_if_it_were_the_only_reaction": {"r²SCAN+rVV10": [-37.7, -31.3, -28.4, -26.3], "rev-vdW-DF2": [-35.0, -30.2, -27.5, -25.5], "optB88-vdW": [-34.2, -29.1, -26.5, -24.7], "HSE06-D3(BJ)": [-36.6, -29.9, -27.0, -25.1], "spread": [3.5, 2.2, 1.9, 1.6]}}]}, "run_times": ["placing of the adsorbate's starts, by geometry alone: 3 s on 4 vCPUs (AMD EPYC).", "relaxations with a learned potential, and not DFT, 2 runs (85 atoms): 1 to 22 s each on one shared H100.", "anneals by molecular dynamics, and relaxations with a learned potential, and not DFT, 3 runs (80 to 85 atoms): 25 to 44 s each on one shared H100.", "search for poses with the learned potential PET-MAD-S 1.6.0 and D3 (85 atoms): 676 s on 16 vCPUs (AMD EPYC).", "r²SCAN+rVV10 relaxation, with the learned potential PET-MAD choosing the steps, 12 runs (80 to 85 atoms): 32 to 144 s each on 16 vCPUs (AMD EPYC, Intel Xeon).", "r²SCAN+rVV10 single point, with a search for lower electronic states, 12 runs (80 to 85 atoms): 52 to 237 s each on 16 vCPUs (AMD EPYC, Intel Xeon).", "r²SCAN+rVV10 relaxation of a molecule in the DFT code, with the learned potential PET-MAD choosing the steps, 2 runs (5 atoms): 26 to 41 s each on 8 vCPUs (AMD EPYC, Intel Xeon).", "r²SCAN+rVV10 single point of a molecule in the DFT code, with a search for lower electronic states, 2 runs (5 atoms): 28 to 42 s each on 8 vCPUs (AMD EPYC, Intel Xeon).", "search for the step's paths with the learned potential PET-MAD and D3(BJ), 2 runs (85 atoms): 773 to 2,943 s each on 16 vCPUs (AMD EPYC, Intel Xeon).", "first guesses at the step's saddles with the learned potential PET-MAD and D3(BJ), 2 runs (85 atoms): 245 to 422 s each on 16 vCPUs (AMD EPYC, Intel Xeon).", "searches for saddles and their ends with a learned potential, and not DFT, 6 runs (85 atoms): 7 to 277 s each on one shared H100.", "turning groups about their bonds, with no energies, 2 runs: 2 s each on 4 vCPUs (AMD EPYC).", "checks of the proposed structures with the learned potential PET-MAD and D3(BJ), 2 runs (85 atoms): 63 to 76 s each on 8 vCPUs (AMD EPYC).", "r²SCAN+rVV10 search for saddles and their ends in the DFT code, with the learned potential PET-MAD choosing the steps, 2 runs (85 atoms): 271 to 8,787 s each on 32 vCPUs (AMD EPYC, Intel Xeon).", "rev-vdW-DF2 single point of a molecule in the DFT code, with a search for lower electronic states, 2 runs (5 atoms): 17 to 33 s each on 8 vCPUs (AMD EPYC, Intel Xeon).", "optB88-vdW single point of a molecule in the DFT code, with a search for lower electronic states, 2 runs (5 atoms): 17 to 30 s each on 8 vCPUs (AMD EPYC, Intel Xeon).", "HSE06-D3(BJ) single point of a molecule in the DFT code, with a search for lower electronic states, 2 runs (5 atoms): 19 to 38 s each on 8 vCPUs (AMD EPYC, Intel Xeon).", "ωB97M-V single point of a molecule in the DFT code, with a search for lower electronic states, 2 runs (5 atoms): 124 to 201 s each on 8 vCPUs (Intel Xeon).", "rev-vdW-DF2 single point, with a search for lower electronic states, 4 runs (80 to 85 atoms): 36 to 198 s each on 16 vCPUs (AMD EPYC, Intel Xeon).", "optB88-vdW single point, with a search for lower electronic states, 4 runs (80 to 85 atoms): 37 to 187 s each on 16 vCPUs (AMD EPYC, Intel Xeon).", "HSE06-D3(BJ) single point, with a search for lower electronic states (80 atoms): 21 s on one H200.", "ωB97M-V single point, with a search for lower electronic states (80 atoms): 35 s on one H200.", "rev-vdW-DF2 single points on 4 structures in the DFT code, with a search for lower electronic states (85 atoms): 241 s on 16 vCPUs (AMD EPYC).", "optB88-vdW single points on 4 structures in the DFT code, with a search for lower electronic states (85 atoms): 461 s on 16 vCPUs (Intel Xeon).", "HSE06-D3(BJ) single points on 4 structures in the DFT code, with a search for lower electronic states (85 atoms): 1,313 s on 16 vCPUs (AMD EPYC).", "ωB97M-V single points on 4 structures in the DFT code, with a search for lower electronic states (85 atoms): 4,430 s on 16 vCPUs (AMD EPYC).", "search for the lowest product with the learned potential PET-MAD and D3(BJ) (85 atoms): 254 s on 16 vCPUs (AMD EPYC).", "r²SCAN+rVV10 search near a path's top in the DFT code, with the learned potential PET-MAD choosing the steps, 2 runs (85 atoms): 197 to 304 s each on 16 vCPUs (AMD EPYC, Intel Xeon).", "HSE06-D3(BJ) single point, with a search for lower electronic states, 3 runs (85 atoms): 310 to 447 s each on 16 vCPUs (AMD EPYC).", "ωB97M-V single point, with a search for lower electronic states, 2 runs (85 atoms): 2,949 to 3,100 s each on 16 vCPUs (Intel Xeon).", "r²SCAN+rVV10 force constants by finite differences in the DFT code, 5 runs (80 to 85 atoms): 96 to 1,184 s each on 16 vCPUs (AMD EPYC, Intel Xeon).", "r²SCAN+rVV10 force constants by finite differences in the DFT code, 2 runs (5 atoms): 114 to 497 s each on 8 vCPUs (AMD EPYC, Intel Xeon).", "single points of a molecule or a capped cluster in HSE06-D3(BJ), ωB97M-V, r²SCAN+rVV10, in a triple-zeta basis, in the DFT code, 7 runs (5 to 19 atoms): 6 to 78 s each on 8 vCPUs (AMD EPYC, Intel Xeon).", "CCSD(T) of a molecule or a capped cluster in a triple-zeta basis, with MP2 in a quadruple-zeta one, in the DFT code, 4 runs (5 to 14 atoms): 11 to 144 s each on 8 vCPUs (AMD EPYC, Intel Xeon).", "CCSD(T) of a molecule or a capped cluster in a triple-zeta basis, with MP2 in a quadruple-zeta one, in the DFT code, 3 runs (19 atoms): 37 to 154 s each on 32 vCPUs (AMD EPYC, Intel Xeon)."]}